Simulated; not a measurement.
{"formula": "K2MoO2(P2O7)", "space_group": "C2/c", "property": "relaxed structure and formation energy", "method": {"name": "r²SCAN", "program": "dft", "known_error": "On oxides and halides in our tests, it missed measured formation enthalpies by 0.07 eV per atom and volumes by 1% on average. Its competing phases and elements may have used any of our builds. Put on one zero, their energies agreed within 0.13 meV per atom in nine of ten, but about one magnetic run in fifty ended in another state."}, "notes": ["A learned potential took the relaxation's first steps, and DFT finished it. No distortion of lower symmetry was looked for, except any that an order of spins or orbitals brings, so the crystal may be unstable against one.", "The hull is built from a list of measured and predicted phases of these elements, in the same method. Most of those were relaxed by a learned potential and then loosely by DFT, which in a few left the potential's cell as it was.", "In our tests the cohesive energies of 22 transition metals missed by 0.4 eV per atom on average, and a compound carries its elements' errors in proportion.", "A label such as K1 counts that element's sites, in the structure's order.", "The formation energy is relative to bcc K, bcc Mo, black P (measured enthalpies usually start from red P or else from white P, which lies higher) and O₂ molecules.", "Our list of phases has no other structure of this formula, so none was compared.", "In a wide-gap oxide of Ti, V, Nb, Ta, Mo or W, the gap in r²SCAN is typically 0 to 15% below the measured edge of absorption, by our tests."], "structure": {"cell": {"a": 13.75, "b": 8.017, "c": 15.513, "beta": 98.81}, "sites": [["K", "8f", 0.1431, 0.0838, 0.4755], ["K", "8f", 0.1458, 0.1634, 0.7381], ["Mo", "8f", 0.1155, 0.3546, 0.136], ["P", "8f", 0.0375, 0.3018, 0.9237], ["P", "8f", 0.1289, 0.4182, 0.3448], ["O", "8f", 0.0267, 0.1493, 0.8681], ["O", "8f", 0.0369, 0.3201, 0.3552], ["O", "8f", 0.0533, 0.4113, 0.5824], ["O", "8f", 0.0723, 0.2496, 0.0198], ["O", "8f", 0.1227, 0.4823, 0.2493], ["O", "8f", 0.1276, 0.4109, 0.8994], ["O", "8f", 0.148, 0.1719, 0.1884], ["O", "8f", 0.2229, 0.3327, 0.379], ["O", "8f", 0.2251, 0.4271, 0.1121]], "relaxed_in": "r²SCAN", "before_relaxation": {"source": "a measured one from the Crystallography Open Database", "space_group": "C2/c", "cell": {"a": 13.778, "b": 8.022, "c": 15.595, "beta": 98.44}, "sites": [["K", "8f", 0.1416, 0.0857, 0.4783], ["K", "8f", 0.1446, 0.1634, 0.7376], ["Mo", "8f", 0.1145, 0.3564, 0.1356], ["P", "8f", 0.0378, 0.3007, 0.924], ["P", "8f", 0.1293, 0.4192, 0.3443], ["O", "8f", 0.027, 0.1476, 0.8689], ["O", "8f", 0.0373, 0.321, 0.3552], ["O", "8f", 0.0534, 0.4096, 0.5826], ["O", "8f", 0.0724, 0.2488, 0.0193], ["O", "8f", 0.1239, 0.4841, 0.2495], ["O", "8f", 0.1279, 0.4102, 0.8988], ["O", "8f", 0.1462, 0.1721, 0.1865], ["O", "8f", 0.223, 0.3331, 0.3785], ["O", "8f", 0.2245, 0.4271, 0.1118]]}}, "values": {"formation_energy_eV_per_atom": -2.378, "energy_above_hull_meV_per_atom": 0, "cohesive_energy_eV_per_atom": 5.21, "band_gap_eV": 3.33, "gap_is_direct": true, "least_direct_gap_eV": 3.33, "density_g_per_cm3": 2.99, "volume_Å3_per_atom": 15.09, "magnetic_order": "none", "dimensions_of_bonding": 3, "is_polar": false, "nearest_neighbours_Å": {"P–O": 1.49, "Mo–O": 1.7, "K–O": 2.67}, "neighbours": {"K1": "8 O at 2.73 to 3.43 Å [2 more O at 3.65 to 3.71 Å]", "K2": "9 O at 2.67 to 3.23 Å [1 more O at 3.37 Å]", "Mo": "6 O (2 at 1.70 to 1.71 and 4 at 2.00 to 2.17 Å, the nearest two 103° apart) [MoO₆ octahedron, uneven bonds, angles 79 to 103°]", "P1 and P2": "4 O at 1.49 to 1.61 Å", "O1 and O8": "1 P at 1.49 Å and 3 K at 2.67 to 2.83 Å", "O2 and O5": "1 P at 1.52 to 1.56 Å, 1 Mo at 2.02 to 2.14 Å (P–O–Mo 130 to 141°) and 1 K at 2.87 to 2.89 Å", "O3 and O4": "1 P at 1.52 to 1.55 Å, 1 Mo at 2.00 to 2.17 Å (P–O–Mo 139 to 143°) and 2 K at 2.96 to 3.43 Å", "O6": "2 P at 1.61 Å (131° apart)", "O7": "1 Mo at 1.70 Å and 2 K at 2.80 and 3.18 Å", "O9": "1 Mo at 1.71 Å and 2 K at 2.73 and 2.80 Å"}, "shortest_distances_of_other_pairs_Å": {"K–P": 3.35, "K–Mo": 3.56, "K–K": 3.96}, "lowest_mixture_of_other_formulas": [{"formula": "KMoO2(PO4)", "space_group": "Fddd", "share_of_atoms": 0.643, "formation_energy_eV_per_atom": -2.317, "structure_is_from": "the Materials Project"}, {"formula": "KPO3", "space_group": "P2_1/c", "share_of_atoms": 0.357, "formation_energy_eV_per_atom": -2.45, "structure_is_from": "the Materials Project"}], "energy_above_that_mixture_meV_per_atom": -14}, "measured": ["Measured at an unlisted temperature: a = 13.778 Å, b = 8.022 Å, c = 15.595 Å and β = 98.44° (Zid et al., Acta Crystallographica E, 2003; COD 2201962). The relaxed volume is 0.9% smaller. In the measured cell, the relaxed fractional coordinates put every atom within 0.06 Å of its measured place.", "Measured: volume 15.22 Å³/atom (293 K, diffraction)."], "notes_on_the_results": {"notes": ["Through its 6 O, Mo shares corners with 4 P. Through its 4 O, each P shares corners with 2 Mo and 1 P (P–O–P 131°). That count leaves out K.", "The relaxed crystal is itself among the listed phases, one from the Materials Project, and the Materials Project or the COD lists a sample in its space group.", "No moments survive from a start with parallel spins.", "The band gap is direct, at a point near k = (0.39, 0.11, −0.56). The valence bands are as high at a point near k = (0.2, 0.02, 0.44), to within 0.01 eV. The conduction bands are as low at the zone-boundary point k = (0.5, 0.5, −0.5), to within 0.01 eV. Here k is in the reciprocal axes of the conventional cell."]}, "run_times": {"relaxation_and_ground_state": ["The learned potential PET-MAD, first guess at the structure, which DFT may not use (56 atoms): 23 s on 4 vCPUs (Intel Xeon).", "r²SCAN single point, 2 runs (56 atoms): 19 s (15 k-points, spin-polarised) and 21 s (50 k-points) on 16 vCPUs (AMD EPYC).", "r²SCAN relaxation (56 atoms, 15 k-points, 9 steps): 23 s on 16 vCPUs (AMD EPYC).", "r²SCAN single point with band energies, 2 runs (56 atoms, 15 k-points): 33 s (bands at 40 k-points) and 41 s (bands at 51 k-points) on 16 vCPUs (AMD EPYC).", "Together these used 38 vCPU-minutes."]}}